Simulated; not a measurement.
{"formula": "La2MgZn5", "space_group": "Cmcm", "property": "optical response and colour of a metal", "method": {"name": "r²SCAN", "program": "dft", "known_error": "In our tests on 21 metals, its reflectance near 633 nm missed the measured one by 4 percentage points in the median, but by 19 to 28 in copper, TiN and AuAl₂, and in an earlier test by 38 in VN."}, "notes": ["The spectrum is that of independent particles, without local fields or spin–orbit coupling. The free electrons' damping isn't calculated, but taken as 0.1 eV. The transitions between bands are smeared by 0.1 eV, and their lifetimes, which would smooth peaks and dips, are left out.", "A reflectance is a flat surface's at normal incidence, and the colour is that of its mirror reflection in daylight. They and ε are means over polarisations. The film is free-standing and has that mean ε, and the sunlight is AM1.5G. The sphere is far smaller than the wavelength, and a value for a range is a mean over photon energy. The dip is the lowest clear local minimum from 390 to 750 nm, and its place is only rough.", "r²SCAN misplaces the f levels of La, so the transitions from or to them are unreliable.", "The lowest plasmon is taken as the first energy at which ε₁ rises through zero with an ε₂ under 2, or under 5 if that zero is sharp. The strongest peak of energy loss can lie far higher. Over 8 eV ε₁ often grazes zero, so the plasmon can be many eV wide, and another zero could have counted. Its energy hasn't been tested against measurement."], "structure": {"cell": {"a": 4.487, "b": 16.892, "c": 9.195}, "sites": [["La", "4a", 0, 0, 0], ["La", "4c", 0, 0.2077, 0.25], ["Mg", "4c", 0, 0.5583, 0.25], ["Zn", "4c", 0, 0.3981, 0.25], ["Zn", "8f", 0, 0.1842, 0.61], ["Zn", "8f", 0, 0.3463, 0.5117]], "relaxed_in": "r²SCAN", "starting_structure": "a calculated one from the Alexandria database"}, "values": {"unscreened_plasma_energy_of_free_electrons_eV": 2.7, "least_unscreened_plasma_energy_over_polarisations_eV": 1.98, "polarisation_of_plasmon_and_onset": "along a", "lowest_plasmon_eV": 11.9, "interband_onset_eV": null, "reflectance_percent": {"450 nm": 60, "550 nm": 60, "633 nm": 56, "650 nm": 56}, "permittivity_at_633_nm": {"ε1": -3.3, "ε2": 18}, "dip_in_reflectance": {"wavelength_nm": 650, "reflectance_percent": 56}, "interband_ε2": {"0.5 eV": 104, "0.75 eV": 62, "1 eV": 42, "1.25 eV": 33, "1.5 eV": 23, "2 eV": 19, "3 eV": 8.0, "5 eV": 6.5}, "plasmonic_quality_−ε1/ε2_at_633_nm": 0.18, "colour_CIELAB": {"L*": 82, "a*": -2, "b*": 0, "C*": 2}, "sunlight_absorbed_by_an_opaque_piece_percent": 36, "daylight_through_a_10_nm_film_percent": 24, "width_of_hyperbolic_range_eV": 0.0, "absorption_of_a_small_sphere_in_water_um2_per_um3": {"400 to 700 nm": 20, "700 to 1350 nm": 5.3}, "mean_interband_ε2_from_800_to_2500_nm": 49}, "ground_state": {"method": "r²SCAN", "program": "dft", "energy_above_hull_meV_per_atom": 82, "magnetic_order": "none"}, "notes_on_the_results": {"notes": ["The free electrons' plasma energy is 2.70 eV (3.1 along a, 2.0 along b and 2.9 along c). The plasmon is given for light polarised along a, where the crystal conducts best. That polarisation's ε₁ first rises through zero at 3.36 eV, but with an ε₂ of 6.4 that is too damped to count as a plasmon. The lowest zero that is sharp, or has little loss, is the plasmon at 11.90 eV.", "Up to 8 eV, the mean ε₂ of the transitions between bands has a local peak of 9.7 at 4.2 eV. For light polarised along a, the ε₂ of the transitions between bands is already over 1 at 0.3 eV, the lowest energy that is looked at, so no onset is given. A clear window, in which it stays under 1 just above the plasmon, is looked for only where the plasmon lies under 5 eV.", "At 633 nm, depending on the polarisation, it reflects 53% along a, 62% along b and 54% along c, a contrast of 9 points.", "Between 0.5 and 5 eV, a small sphere of it in water absorbs with its most prominent peak at 3.31 eV, where its cross-section for each volume is 54 μm² per μm³ and ε is −3.7 + 5.0i for the polarisation that absorbs most. By 5 eV that cross-section has risen further, to 79. The sphere's plasmon needs ε₁ near −3.5 and a small ε₂.", "From 3.36 eV to 3.96 eV, ε₁ is negative for one polarisation and positive for another, and that is the widest of several such stretches. But to count as hyperbolic it has to be larger in size than ε₂ in both, and no such range is 0.05 eV wide. Within that stretch it comes nearest at 3.52 eV, where ε is 1.9 + 8.2i along a, −1.6 + 5.3i along b and 0.57 + 8.4i along c."]}, "run_times": {"this_property": ["r²SCAN single point with independent-particle optics (16 atoms, 192 k-points, 96-point k-mesh for the optics, 241 bands, k·p interpolation between the k-points): 87 s on 16 vCPUs (Intel Xeon)."]}}